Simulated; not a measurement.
{"formula": "Pm2O3", "space_group": "P-3m1", "property": "band gap", "method": {"name": "HSE06, without phonons or spin–orbit coupling", "program": "our DFT code"}, "notes": ["Real 4f levels can lie within the gap, and absorb light below it.", "The remaining notes are on the crystal's structure and ground state.", "A real form can lie above another if it is made at high pressure or temperature. DFT can also misrank two forms, as r²SCAN puts rutile above anatase, and hcp Co above bcc.", "Pm is calculated as trivalent, with its 4f electrons held in the core, so their moment and levels are left out. Its PAW file is pslibrary's, regenerated with an added f projector that was set by agreement with VASP."], "caution": "The crystal's structure or ground state is in some doubt; see the notes after the results.", "structure": {"cell": {"a": 3.812, "c": 5.983}, "sites": [["Pm", "2d", "1/3", "2/3", 0.2481], ["O", "1a", 0, 0, 0], ["O", "2d", "1/3", "2/3", 0.6455]], "relaxed_in": "r²SCAN", "starting_structure": "a calculated one from the Materials Project"}, "values": {"band_gap_eV": 5.34, "gap_type": "indirect", "valence_top_at": "Γ", "conduction_bottom_at": "K", "least_direct_gap_eV": 5.79, "least_direct_gap_at": "K"}, "ground_state": {"method": "r²SCAN", "program": "our DFT code", "energy_above_hull_meV_per_atom": 11, "band_gap_eV": 4.32, "magnetic_order_without_4f_moments": "none"}, "notes_on_the_results": {"notes": ["The remaining notes are on the crystal's structure and ground state.", "The crystal lies 11 meV per atom above another structure of this formula, one from the Materials Project in space group Ia-3."], "on_the_method": {"known_error": "In our tests on crystals other than halides to which it gave 4 to 6 eV, HSE06 missed 14 measured band gaps by 0.4 eV on average, nearly always too narrow, and 28 edges of absorption by as much, either way."}}, "run_times": {"this_property": ["Our DFT code, HSE06 single point with band energies (5 atoms, 100 k-points, bands at 5 k-points): 34 s on 16 vCPUs (AMD EPYC)."]}}